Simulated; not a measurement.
{"title": "Sb in place of As, by its depth in GaAs(111)A-2×2", "sort": "surface segregation", "process": "epitaxy on GaAs from the vapour, or its doping, pretreatment or contamination", "equation": "Sb (deep) + As (shallow) → Sb (shallow) + As (deep)", "surface": "GaAs(111)A-2×2: one Ga vacancy in each 2×2 unit. It is clean.", "series": [{"series": "surface segregation, as the face changes (dopant: Sb; its sublattice: anion sites; crystal: GaAs; cover: none)", "what_changes": "the face", "here": "(111)A-2×2"}, {"series": "surface segregation, as the dopant changes (its sublattice: anion sites; crystal: GaAs; face: (111)A-2×2; cover: none)", "what_changes": "the dopant", "here": "Sb"}, {"series": "surface segregation, as the crystal changes (dopant: Sb; its sublattice: anion sites; face: (111)A-2×2; cover: none)", "what_changes": "the crystal", "here": "GaAs"}], "method": {"slab": "The slab has 10 atomic layers, and was built at the bulk's r²SCAN+rVV10 lattice constants. Its lowest two layers are held, as is the underside's ending of H on three dangling bonds in four. The top's reconstruction and cover were chosen, and weren't tested against others. The dopant was relaxed from the lattice's sites. No other form, such as an interstitial, was searched for. For this record DFT relaxed all but the 33 held atoms of the slab's 126 (Ga₅₇SbAs₅₉H₉), in a periodic cell of 13.83 by 13.83 Å at 60° (1.66 nm²) that is 27.5 Å high.", "dft": "Plane-wave PAW DFT in our DFT code, with a cutoff of 510 eV (around which the plane waves fade out), a 2×2 mesh of k-points shifted from Γ by 0.5 and 0.5 of a step, Gaussian smearing of 0.02 eV and a dipole correction. Structures were converged on r²SCAN+rVV10's own forces, to 0.03 eV/Å unless a doubt says otherwise, by our optimiser, in which a learned potential only chooses the next point. Each energy is then a single point with a search for lower electronic states, magnetic ones included. The values in HSE06-D3(BJ), rev-vdW-DF2, RPBE and ωB97M-V are such single points on r²SCAN+rVV10's structures, and not those methods' own minima or saddles. RPBE has no dispersion term, so can put a state that dispersion binds, as it does a large adsorbed molecule, far too high.", "search": "Each slab was relaxed by DFT from the built lattice, with no search for rebuilt forms, so a lower form may exist."}, "known_errors": ["This sort of step missed our check against measurements. Against 6 measured segregation enthalpies on Si(001) and Ge(001), r²SCAN+rVV10 was off by 0.29 eV on average (53% of their mean size), and too low in 4. On the same structures the error was 0.30 eV (53%) in HSE06-D3(BJ), 0.26 eV (47%) in rev-vdW-DF2, 0.28 eV (51%) in RPBE. Of 9 differences over 0.3 eV between those cases, r²SCAN+rVV10 had the right sign in 8, and was off by 0.39 eV (72%) on average. The references are all one laboratory's, from growth that may not have reached equilibrium, and no compound was checked.", "On our structures, mostly of non-metals, VASP's single points repeated 133 of r²SCAN+rVV10's barriers to 0.008 eV on average (1% of their mean size), and 159 reaction energies to 0.012 eV (1%). A finer k-mesh moved such values by under 0.01 eV on average (under 1%), and by 0.17 eV at most.", "Segregation energies can depend more on the k-mesh than that average, where the dopant gives a carrier. A dopant can also give its carrier to the surface's own states, and its energy then needn't have levelled off by the deep reference's layer.", "Energies are electronic ones, extrapolated to no smearing, with no zero-point, thermal or entropy terms and no spin–orbit coupling. They hold for this slab and coverage, and the slab's size wasn't varied for this case."], "values": [{"quantity": "segregation energy to the second atomic layer (a fourfold site)", "definition": "The neutral slab's energy with the Sb atom there, less that with it in the sixth atomic layer, so it's negative where the shallower site is favoured. There is one Sb atom to 166 Å² of the face, so neither state is the dilute bulk's. Where a layer has several such sites, the lowest counts.", "eV": {"r²SCAN+rVV10": -0.18, "HSE06-D3(BJ)": -0.13, "rev-vdW-DF2": -0.12, "RPBE": -0.11, "ωB97M-V": -0.17}, "agreement": "The slab's 4 methods with dispersion agree on the sign, and span 0.06 eV, or 33% of r²SCAN+rVV10's value. RPBE, without dispersion, has the same sign as r²SCAN+rVV10."}, {"quantity": "segregation energy to the second atomic layer (a threefold site)", "definition": "As for the value before, at this site.", "eV": {"r²SCAN+rVV10": -0.22, "HSE06-D3(BJ)": -0.19, "rev-vdW-DF2": -0.24, "RPBE": -0.24, "ωB97M-V": -0.13}, "agreement": "The slab's 4 methods with dispersion agree on the sign, and span 0.11 eV, or 50% of r²SCAN+rVV10's value. RPBE, without dispersion, has the same sign as r²SCAN+rVV10."}, {"quantity": "segregation energy to the fourth atomic layer", "definition": "As for the value before, at this site.", "eV": {"r²SCAN+rVV10": -0.06, "HSE06-D3(BJ)": -0.06, "rev-vdW-DF2": -0.06, "RPBE": -0.07, "ωB97M-V": -0.06}, "agreement": "The slab's 4 methods with dispersion agree on the sign, and span 0.00 eV. RPBE, without dispersion, has the same sign as r²SCAN+rVV10."}], "states": {"about": "All of these are r²SCAN+rVV10's, unless a key names another method. An atom's number is its place in the cell, and a bonded neighbour is any atom within about 1.3 times the sum of the covalent radii, which at a saddle can be a mere contact. A slab's gap and edges are those of the whole thin slab at its k-points, surface states and underside included, so they aren't the material's own. Those points omit Γ, so they can overstate even the slab's gap, and serve only to compare states. The dipole is the whole cell's, and is positive where its positive end is on top.", "each": [{"state": "Sb in the second atomic layer (a fourfold site)", "formula": "Ga₅₇SbAs₅₉H₉", "forms_relaxed_by_dft": 1, "bonded_neighbours_Å": {"Sb14": "Ga4 2.64, Ga5 2.64, Ga2 2.64, Ga26 2.69"}, "bader_charges_e": {"Sb14": -0.48}, "gap_eV": {"r²SCAN+rVV10": 1.36, "HSE06-D3(BJ)": 1.72}, "band_edges_from_the_vacuum_eV": {"r²SCAN+rVV10": {"highest_filled": -4.56, "lowest_empty": -3.21}, "HSE06-D3(BJ)": {"highest_filled": -4.68, "lowest_empty": -2.96}}, "dipole_e_Å": 0.03, "positions_Å": "Ga2 5.60 1.71 20.77; Ga4 9.55 3.99 20.77; Ga5 5.60 6.28 20.77; Sb14 6.91 4.00 20.83; Ga26 6.92 3.99 18.14"}, {"state": "Sb in the second atomic layer (a threefold site)", "formula": "Ga₅₇SbAs₅₉H₉", "forms_relaxed_by_dft": 1, "bonded_neighbours_Å": {"Sb13": "Ga4 2.57, Ga3 2.58, Ga25 2.71"}, "bader_charges_e": {"Sb13": -0.18}, "gap_eV": {"r²SCAN+rVV10": 1.31, "HSE06-D3(BJ)": 1.65}, "band_edges_from_the_vacuum_eV": {"r²SCAN+rVV10": {"highest_filled": -4.51, "lowest_empty": -3.21}, "HSE06-D3(BJ)": {"highest_filled": -4.62, "lowest_empty": -2.96}}, "dipole_e_Å": 0.05, "positions_Å": "Ga3 12.70 2.16 20.78; Ga4 9.35 4.10 20.79; Sb13 10.18 1.66 20.89; Ga25 10.36 1.97 18.20"}, {"state": "Sb in the fourth atomic layer", "formula": "Ga₅₇SbAs₅₉H₉", "forms_relaxed_by_dft": 2, "bonded_neighbours_Å": {"Sb39": "Ga51 2.60, Ga29 2.61, Ga27 2.61, Ga25 2.61"}, "bader_charges_e": {"Sb39": -0.44}, "gap_eV": {"r²SCAN+rVV10": 1.32, "HSE06-D3(BJ)": 1.67}, "band_edges_from_the_vacuum_eV": {"r²SCAN+rVV10": {"highest_filled": -4.54, "lowest_empty": -3.22}, "HSE06-D3(BJ)": {"highest_filled": -4.65, "lowest_empty": -2.98}}, "dipole_e_Å": 0.03, "positions_Å": "Ga25 10.31 1.88 18.27; Ga27 13.97 3.99 18.27; Ga29 10.31 6.11 18.27; Sb39 11.53 3.99 17.35; Ga51 11.53 3.99 14.76"}, {"state": "Sb in the sixth atomic layer", "formula": "Ga₅₇SbAs₅₉H₉", "forms_relaxed_by_dft": 2, "bonded_neighbours_Å": {"Sb63": "Ga52 2.58, Ga49 2.58, Ga51 2.59, Ga75 2.59"}, "bader_charges_e": {"Sb63": -0.41}, "gap_eV": {"r²SCAN+rVV10": 1.35, "HSE06-D3(BJ)": 1.7}, "band_edges_from_the_vacuum_eV": {"r²SCAN+rVV10": {"highest_filled": -4.56, "lowest_empty": -3.21}, "HSE06-D3(BJ)": {"highest_filled": -4.66, "lowest_empty": -2.97}}, "dipole_e_Å": 0.03, "positions_Å": "Ga49 8.00 1.90 14.93; Ga51 11.66 3.99 14.93; Ga52 8.00 6.09 14.93; Sb63 9.23 3.99 14.06; Ga75 9.25 3.99 11.47"}]}, "run_times": ["r²SCAN+rVV10 relaxation in our DFT code, with the learned potential PET-MAD choosing the steps, 6 runs (126 atoms): 421 to 1,028 s each on 16 vCPUs (AMD EPYC, Intel Xeon).", "r²SCAN+rVV10 single point in our DFT code, with a search for lower electronic states, 6 runs (126 atoms): 283 to 608 s each on 16 vCPUs (AMD EPYC, Intel Xeon).", "rev-vdW-DF2 single point in our DFT code, with a search for lower electronic states, 4 runs (126 atoms): 223 to 606 s each on 16 vCPUs (AMD EPYC, Intel Xeon).", "RPBE single point in our DFT code, with a search for lower electronic states, 4 runs (126 atoms): 213 to 574 s each on 16 vCPUs (AMD EPYC, Intel Xeon).", "HSE06-D3(BJ) single point in our DFT code, with a search for lower electronic states, 4 runs (126 atoms): 1,107 to 3,586 s each on 32 vCPUs (AMD EPYC, Intel Xeon).", "ωB97M-V single point in our DFT code, with a search for lower electronic states, 4 runs (126 atoms): 5,317 to 13,206 s each on 32 vCPUs (AMD EPYC, Intel Xeon)."]}